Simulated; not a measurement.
{"formula": "Ni3Rh3Zn", "space_group": "R-3", "property": "plasma frequency and Fermi velocity", "method": {"name": "r²SCAN", "program": "The DFT code and BoltzTraP2 26.3.1", "known_error": "In our tests on 28 metals, its plasma frequencies missed the measured ones by 13% in the median and were mostly too high, most of all in the magnets Fe and FeSn, at 1.7 and 2.6 times the measured."}, "notes": ["BoltzTraP2 interpolated the bands from 4586 irreducible k-points. The sums over the Fermi surface are at 300 K, without spin–orbit coupling. The plasma frequency is Drude's, unscreened. All electrons are taken to have one mean free path λ, which isn't calculated. Correlations that make electrons heavier are left out.", "These are the figures of the magnetic order that is given, and can change much with that order.", "The remaining notes are on the crystal's structure and ground state.", "r²SCAN can give a metal moments that are too large, or that the real one lacks, and can choose the wrong order."], "values": {"plasma_frequency_eV": 3.19, "rms_fermi_velocity_1e5_m_per_s": 2.4, "resistivity_times_mean_free_path_1e-16_ohm_m2": 14.6, "lowest_plasma_frequency_eV": 3.09, "highest_plasma_frequency_eV": 3.24, "resistivity_times_mean_free_path_along_best_axis_1e-16_ohm_m2": 14.2, "resistivity_times_mean_free_path_along_worst_axis_1e-16_ohm_m2": 14.9, "spin_polarisation_of_current_percent": 46}, "structure": {"cell": {"a": 6.875, "c": 12.783}, "sites": [["Ni", "18f", 0.0439, 0.2296, 0.4185], ["Rh", "18f", 0.0447, 0.2455, 0.9166], ["Zn", "6c", 0, 0, 0.2541]], "relaxed_in": "r²SCAN", "starting_structure": "a calculated one from the Alexandria database"}, "ground_state": {"method": "r²SCAN", "program": "dft", "energy_above_hull_meV_per_atom": 69, "magnetic_order": "ferromagnetic"}, "notes_on_the_results": {"notes": ["The plasma frequency is 3.24 eV in the ab plane and 3.09 along c, with a root mean square of 3.19.", "The resistivity times λ is 14.9 × 10⁻¹⁶ Ω m² in the ab plane and 14.2 along c, with a harmonic mean of 14.6.", "The mean plasma frequency is 2.73 eV for the majority spin and 1.65 eV for the minority spin, which add in squares. In these sums the two spins have 0.21 and 0.63 states per eV and atom, with root-mean-square velocities of 4.09 and 1.44 × 10⁵ m/s. With one relaxation time, the current's spin polarisation is 46%, in favour of the majority spin."]}, "run_times": {"this_property": ["r²SCAN single point with band energies, 29 runs (14 atoms, 588 k-points, spin-polarised): from 25 s (bands at 224 k-points) to 2.2 min (bands at 298 k-points) on 16 vCPUs, summing to 32 min.", "BoltzTraP2, band interpolation and Boltzmann transport, 4 runs (14 atoms): from 12 s (20 bands, 86 irreducible k-points) to 46 s (21 bands, 1,784 irreducible k-points) on 4 vCPUs (AMD EPYC), summing to 97 s.", "BoltzTraP2, band interpolation and Boltzmann transport (14 atoms, 21 bands, 4,586 irreducible k-points): 66 s on 32 vCPUs (AMD EPYC).", "Together these used 9.1 vCPU-hours."]}}